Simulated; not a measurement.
{"formula": "La3Cu3Sb4", "space_group": "I-43d", "property": "point defect", "of": {"defect": "Mg on Cu's site"}, "method": {"name": "r²SCAN supercell at one k-point, searched from several starting structures in PBEsol, corrected for its size, and set against HSE06's band edges", "program": "VASP 6.6.1, with our DFT code for the band edges and the permittivity, and pydefect 0.10.1 for the correction"}, "notes": ["Only the nearest neighbours are listed, so longer bonds may be left out."], "caution": "Some of these results are doubtful; see the notes after them.", "structure": {"cell": {"a": 9.888}, "sites": [["La", "12a", 0.375, 0, 0.25], ["Cu", "12b", 0.875, 0, 0.25], ["Sb", "16c", 0.0779, 0.0779, 0.0779]], "relaxed_in": "r²SCAN", "starting_structure": "a calculated one from the Materials Project"}, "values": {"host_band_gap_eV": 0.54, "stable_charges": [1, 0], "transition_levels": [{"charges": "+1/0", "above_valence_band_eV": 0.53, "below_conduction_band_eV": 0.01, "kind": "shallow donor"}], "formation_energy_with_fermi_level_at_valence_band_top_eV": {"+1": 1.02, "0": 1.55}, "formation_energy_with_fermi_level_in_mid_gap_eV": 1.29, "growth_for_these_energies": {"favours_the_defect": "most", "chemical_potentials_from_elements_at_0_K_eV": {"Mg": -0.69, "Cu": 0.0}, "in_equilibrium_with": ["elemental Cu", "solid LaSb from the Materials Project", "solid MgCuSb from the Materials Project"]}}, "ground_state": {"method": "r²SCAN", "program": "our DFT code", "energy_above_hull_meV_per_atom": 0, "magnetic_order": "none"}, "notes_on_the_results": {"notes": ["Charges from +1 to −1 were calculated, in a supercell of 60 atoms whose images lie 9.9 Å apart. There, at one mean-value k-point, away from Γ, VASP relaxed ten defect structures with PBEsol, and then, with r²SCAN, the best at each charge that the defect held. A relaxation stops, often at its first step in the second functional, once it is predicted to gain under 4 meV more in the first or 8 meV in the second, and that gain is counted. One that runs out of steps may have up to 50 meV left. The size correction (after Kumagai and Oba) uses a static permittivity of 25, from our DFT code's perturbation theory with r²SCAN. That functional gives this crystal a direct gap of only 0.43 eV, so the permittivity is a rough one, from a coarse k-mesh that avoids the points of high symmetry.", "Aligned by the mean electrostatic potential, HSE06's valence-band top lies 0.15 eV below r²SCAN's, and its conduction-band bottom 0.02 eV below r²SCAN's, whose gap is 0.41 eV with the supercell's settings. These values leave out spin–orbit coupling, which narrows the ground state's gap by 0.10 eV. Unless it is said below, a deep level stays put while those edges move, so its depth changes by that edge's shift.", "The level (+1/0) is shallow: no deeper state of its electron was found by a search that began in PBEsol, and a hydrogen-like model with a calculated band mass of 0.29 free-electron masses binds it by under 0.01 eV.", "At a charge of +1, it has 4 Sb at 2.80 Å and 4 La at 3.15 Å, where Cu had 4 Sb at 2.74 Å and 4 La at 3.03 Å.", "Much of the conduction-band bottom lies on La, whose 4f levels r²SCAN misplaces, so the defect's levels are less sure than usual. At a charge of −1 the extra electrons spread widely from each of the search's usual starting structures that settled in PBEsol, whose conduction band lies too low. So four distorted starting structures were relaxed again at a k-point where that band lies 0.36 eV higher. None gave a settled structure with those electrons localised in the gap. A DX centre isn't ruled out.", "The remaining notes are on the crystal's structure and ground state.", "The ground state's band edges weren't searched for again with spin–orbit coupling, so its gap with that may be too wide.", "In r²SCAN, a gap as narrow as this crystal's is often half the real one, or less."], "on_the_method": {"known_error": "Twenty donors' levels were 0.15 eV from measured ones on average, but the seven deeper than 0.1 eV were 0.4 off and the worst 1.4; formation energies were 0.5 eV off for Schottky and Frenkel pairs, nearly all in halides, and a like calculation of neutral oxygen vacancies was 0.8 eV off."}}, "run_times": {"this_property": ["Our DFT code, r²SCAN single point (20 atoms, 3×3×3 k-mesh): 12 s on 4 vCPUs (Intel Xeon 6975P-C).", "Our DFT code, HSE06 single point with band energies (20 atoms, 32 k-points, bands at 1 k-point): 5.2 min on 16 vCPUs (Intel Xeon).", "Our DFT code, r²SCAN single point with band energies (20 atoms, 4×4×4 k-mesh, bands at 4 k-points): 39 s on 4 vCPUs (Intel Xeon).", "Our DFT code, r²SCAN DFPT permittivity and Born charges with their ground state (20 atoms, 3×3×3 k-mesh): 15 min on 16 vCPUs (Intel Xeon).", "Our DFT code, r²SCAN DFPT Γ-point phonons with their ground state (20 atoms, 3×3×3 k-mesh): 24 min on 16 vCPUs (AMD EPYC).", "pydefect, finite-size charge corrections, 9 runs: 2 to 3 s each on 4 vCPUs (AMD EPYC), summing to 22 s.", "Its runs, timed or not, include those on the perfect crystal, and any on an element, but not those behind its hull of competing phases."]}}